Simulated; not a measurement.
{"formula": "Ti6VRh5", "space_group": "Cmmm", "property": "relaxed structure and formation energy", "method": {"name": "r²SCAN", "program": "dft", "known_error": "On alloys and other crystals with few anions or none in our tests, it missed measured formation enthalpies by 0.05 eV per atom and volumes by 1.5% on average. Its competing phases and elements may have used any of our builds. Put on one zero, their energies agreed within 0.13 meV per atom in nine of ten, but about one magnetic run in fifty ended in another state."}, "notes": ["A learned potential took the relaxation's first steps, and DFT finished it. No distortion of lower symmetry was looked for, except any that an order of spins or orbitals brings, so the crystal may be unstable against one.", "The hull is built from a list of measured and predicted phases of these elements, in the same method. Most of those were relaxed by a learned potential and then loosely by DFT, which in a few left the potential's cell as it was.", "In our tests the cohesive energies of 22 transition metals missed by 0.4 eV per atom on average, and a compound carries its elements' errors in proportion.", "The states at the Fermi level are averaged over about 0.1 eV.", "A label such as Ti1 counts that element's sites, in the structure's order.", "The formation energy is relative to ω-Ti (lower in r²SCAN than its usual form), bcc V and fcc Rh.", "Our list of phases has no other structure of this formula, so none was compared."], "values": {"formation_energy_eV_per_atom": -0.73, "energy_above_hull_meV_per_atom": 0, "cohesive_energy_eV_per_atom": 5.73, "band_gap_eV": 0.0, "states_at_fermi_level_per_eV_per_atom": 0.71, "unenhanced_sommerfeld_coefficient_mJ_per_K2_per_mol_of_atoms": 1.67, "density_g_per_cm3": 8.07, "volume_Å3_per_atom": 14.62, "magnetic_order": "none", "dimensions_of_bonding": 3, "is_polar": false, "nearest_neighbours_Å": {"Ti–V": 2.63, "Ti–Rh": 2.65}, "neighbours": {"Ti1": "2 V at 2.65 Å, 6 Rh (2 at 2.67 and 4 at 2.69 Å) and 6 Ti (4 at 3.03, 1 at 3.07 and 1 at 3.20 Å)", "Ti2": "1 V at 2.63 Å, 7 Rh at 2.65 to 2.71 Å and 6 Ti (2 at 3.03, 3 at 3.10 and 1 at 3.18 Å)", "V": "8 Ti (4 at 2.63 and 4 at 2.65 Å) and 6 Rh (4 at 3.07 and 2 at 3.14 Å)", "Rh1": "8 Ti (4 at 2.65 and 4 at 2.69 Å), 4 Rh at 3.06 Å and 2 V at 3.14 Å", "Rh2": "8 Ti (6 at 2.66 and 2 at 2.67 Å), 4 Rh (2 at 3.02 and 2 at 3.14 Å) and 2 V at 3.07 Å", "Rh3": "8 Ti (4 at 2.68, 2 at 2.69 and 2 at 2.71 Å) and 6 Rh (2 at 3.04, 2 at 3.06 and 2 at 3.14 Å)"}, "lowest_mixture_of_other_formulas": [{"formula": "Ti4VRh3", "space_group": "I4/mmm", "share_of_atoms": 0.667, "formation_energy_eV_per_atom": -0.683, "structure_is_by_analogy": true}, {"formula": "TiRh", "space_group": "Cmcm", "share_of_atoms": 0.333, "formation_energy_eV_per_atom": -0.814, "structure_is_by_analogy": true}], "energy_above_that_mixture_meV_per_atom": -3}, "structure": {"cell": {"a": 4.318, "b": 12.947, "c": 6.277}, "sites": [["Ti", "4k", 0, 0, 0.2448], ["Ti", "8n", 0, 0.3362, 0.2465], ["V", "2b", 0.5, 0, 0], ["Rh", "2c", 0.5, 0, 0.5], ["Rh", "4i", 0, 0.1686, 0], ["Rh", "4j", 0, 0.1672, 0.5]], "relaxed_in": "r²SCAN", "before_relaxation": {"source": "a calculated one from the Alexandria database", "space_group": "Cmmm", "cell": {"a": 4.341, "b": 13.017, "c": 6.313}, "sites": [["Ti", "4k", 0, 0, 0.2445], ["Ti", "8n", 0, 0.3364, 0.2464], ["V", "2b", 0.5, 0, 0], ["Rh", "2c", 0.5, 0, 0.5], ["Rh", "4i", 0, 0.1684, 0], ["Rh", "4j", 0, 0.1673, 0.5]]}}, "notes_on_the_results": {"notes": ["The relaxed crystal is itself among the listed phases, one from Alexandria.", "No lower state came from starting with parallel or opposed spins."]}, "run_times": {"relaxation_and_ground_state": ["The learned potential PET-OMat, first guess at the structure, which DFT may not use (12 atoms): 9 s on 4 vCPUs (AMD EPYC).", "r²SCAN single point, 4 runs (12 atoms): from 15 s (300 k-points, light settings) to 25 s (480 k-points) on 4 vCPUs (AMD EPYC), summing to 73 s.", "r²SCAN single point, 8 runs (spin-polarised, light settings): from 10 s (12 atoms, 270 k-points) to 23 s (24 atoms, 150 k-points) on 16 vCPUs (AMD EPYC), summing to 2.0 min.", "r²SCAN relaxation, 2 runs (12 atoms): 16 s (480 k-points, 5 steps) and 20 s (216 k-points, 6 steps) on 16 vCPUs (AMD EPYC).", "r²SCAN single point with band energies (12 atoms, 270 k-points, bands at 204 k-points): 15 s on 16 vCPUs (AMD EPYC).", "Together these used 51 vCPU-minutes."]}}